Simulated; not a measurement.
{"formula": "CsSnIBr2", "space_group": "P4/mmm", "property": "spin–orbit splittings at the band edges", "method": {"name": "r²SCAN with spin–orbit coupling", "program": "dft", "known_error": "In our tests on 11 semiconductors with no atom heavier than tellurium, r²SCAN's split-off energies were typically 5% under the measured ones (in Carrier and Wei, arXiv:cond-mat/0403409), while its gaps are usually too narrow, and its spin splittings have had only one test against measurement (Sakano et al., arXiv:1205.3005)."}, "notes": ["The bands, and so the gap, were made self-consistent with spin–orbit coupling, with no atom moved.", "The remaining notes are on the crystal's structure and ground state.", "With spin–orbit coupling a gap in r²SCAN+rVV10 is usually too narrow, so it needn't be nearer the real one than the gap without."], "caution": "The crystal's structure or ground state is in some doubt; see the notes after the results.", "structure": {"cell": {"a": 5.778, "c": 6.171}, "sites": [["Cs", "1a", 0, 0, 0], ["Sn", "1d", 0.5, 0.5, 0.5], ["I", "1c", 0.5, 0.5, 0], ["Br", "2e", 0, 0.5, 0.5]], "relaxed_in": "r²SCAN+rVV10", "starting_structure": "a calculated one from the Alexandria database"}, "values": {"r²SCAN_gap_without_the_coupling_eV": 0.27, "r²SCAN_gap_with_the_coupling_eV": 0.0}, "measured": ["Measured on CsSnIBr2 (alloy, Pm-3m): band gap 1.65 eV (optical absorption onset)."], "ground_state": {"method": "r²SCAN+rVV10", "program": "dft", "energy_above_hull_meV_per_atom": 20, "magnetic_order": "none"}, "notes_on_the_results": {"notes": ["With the coupling any gap is under 0.05 eV in this functional, so there are no band edges to tell of.", "The remaining notes are on the crystal's structure and ground state.", "In r²SCAN+rVV10, a gap as narrow as this crystal's is often half the real one, or less."]}, "run_times": {"this_property": ["r²SCAN single point, 2 runs (5 atoms): 7 s (192 k-points) and 8 s (48 k-points) on 4 vCPUs (Intel Xeon).", "r²SCAN single point with band energies, 3 runs (5 atoms, 108 k-points): from 8 s (bands at 3 k-points) to 11 s (bands at 89 k-points) on 4 vCPUs (Intel Xeon), summing to 28 s.", "r²SCAN+SOC single point with band energies (5 atoms, 5×5×5 k-mesh, with a search for the band edges over many further k-points): 14 s on 16 vCPUs (Intel Xeon).", "Together these used 6.6 vCPU-minutes."]}}